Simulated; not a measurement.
{"formula": "BaCm(CO3)2F", "space_group": "R-3m", "property": "band gap", "method": {"name": "HSE06, without phonons or spin–orbit coupling, but for the values that name the coupling", "program": "dft", "known_error": "We have no test on such magnets, and in our tests on four magnetic dioxides of actinides HSE06 missed the measured gap by 0.3 eV on average."}, "notes": ["Whether the gap is direct is judged in the zone of the magnetic cell, which is twice as large as the crystal's primitive cell and folds its bands.", "That is with the moments along c, and is only an estimate, since a magnet's band edges may be other states in the two methods.", "The remaining notes are on the crystal's structure and ground state.", "Nearly all the compounds of Cm from which the hull is built are copies of like elements' compounds, so a missing competing phase is likelier than usual.", "r²SCAN can choose the wrong magnetic order, or give one to a crystal that really has none."], "caution": "The crystal's structure or ground state is in some doubt; see the notes after the results.", "values": {"band_gap_eV": 6.19, "gap_type": "direct", "least_direct_gap_eV": 6.19, "band_gap_with_spin_orbit_eV": 5.63}, "structure": {"cell": {"a": 5.036, "c": 37.96}, "sites": [["Ba", "3a", 0, 0, 0], ["Ba", "3b", 0, 0, 0.5], ["Cm", "6c", 0, 0, 0.245], ["C", "6c", 0, 0, 0.1069], ["C", "6c", 0, 0, 0.374], ["O", "18h", 0.1469, 0.8531, 0.106], ["O", "18h", 0.1472, 0.8528, 0.3731], ["F", "6c", 0, 0, 0.1843]], "relaxed_in": "r²SCAN", "starting_structure": "a guess, made by putting other elements into another crystal's structure, with its cell estimated from like compounds, by learned potentials and a fit to DFT's volumes"}, "ground_state": {"method": "r²SCAN", "program": "dft", "energy_above_hull_meV_per_atom": 0, "band_gap_eV": 4.28, "band_gap_with_spin_orbit_eV": 3.72, "magnetic_order": "antiferromagnetic"}, "notes_on_the_results": {"notes": ["The gap with spin–orbit coupling is HSE06's, less the 0.56 eV that the coupling takes from the gap in r²SCAN on this structure.", "The remaining notes are on the crystal's structure and ground state.", "The ground state's band edges weren't searched for again with spin–orbit coupling, so its gap with that may be too wide."]}, "run_times": {"this_property": ["HSE06 single point with band energies (44 atoms, 12 k-points, bands at 9 k-points, spin-polarised): 16 min on 16 vCPUs (Intel Xeon)."]}}